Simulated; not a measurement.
{"formula": "WSe2", "space_group": "P6_3/mmc", "property": "the electronic and static permittivities, Born charges and optical vibrations at Γ", "method": {"name": "the dielectric response, starting from the crystal as relaxed in RPBE", "program": "our DFT code", "run_in": "RPBE", "as_run": ["Our DFT code calculated the response to a field and the vibrations at Γ by perturbation theory in RPBE, for the relaxed crystal. The k-mesh may be coarse for the vibrations. It wasn't refined further, since a small error in their forces would change the static permittivity by under 4%."], "by_quantity": ["birefringence: RPBE, of the electrons alone, at long wavelengths; in size", "refractive index: RPBE, of the electrons alone, at long wavelengths"], "in_general": "Perturbation theory gives the electronic permittivity and, except in most magnets, the Born charges. Where it can't take the ground state's functional, another stands in. Harmonic vibrations give the ions' part. Against measurements, r²SCAN's electronic permittivity was typically 5% off (HSE06's 2%), at worst 31% high or 66% low, and the top frequency 3%. Across 120 crystals, r²SCAN's static permittivity was typically 4% off below 20, and 21% above. Our DFT code gives the electrons' response and force constants. A repeat uses VASP. Our own scripts take slopes where runs give only forces or Berry phases, impose symmetry and sum rules, find the modes, and apply Gonze and Lee's formulas.", "caveats": ["In our tests r²SCAN's ε∞ was 7% above measurement in GaAs, but 29% in Cu₂O, whose band edge has d states."]}, "notes": ["Our DFT code calculated the response to a field and the vibrations at Γ by perturbation theory in RPBE, for the relaxed crystal. The k-mesh may be coarse for the vibrations. It wasn't refined further, since a small error in their forces would change the static permittivity by under 4%."], "caution": "Some of these results are doubtful; see the notes after them.", "structure": {"cell": {"a": 3.348, "c": 17.527}, "sites": [["W", "2c", "1/3", "2/3", 0.25], ["Se", "4f", "1/3", "2/3", 0.6542]], "relaxed_in": "RPBE", "starting_structure": "a measured one from the Crystallography Open Database"}, "values": {"electronic_permittivity": 8.64, "static_permittivity": 8.7, "refractive_index": 2.94, "birefringence": 1.743, "lowest_optical_vibration_at_Γ_in_cm⁻¹": 0, "highest_vibration_at_Γ_without_the_longitudinal_shift_in_cm⁻¹": 294, "highest_vibration_at_Γ_with_the_longitudinal_shift_in_cm⁻¹": 294}, "notes_on_the_results": {"notes": ["Electronic permittivity ε∞, with the ions held: 11.59 in the plane of a and b and 2.76 along c, with a mean of 8.64. Well below the gap and above the vibrations, the mean gives a refractive index of 2.940, and the birefringence is 1.743, with the lower index for a field along c. In RPBE, whose gaps are usually too narrow, the least direct gap is only 1.47 eV, so the index and the figures that follow from it may be too large. In our tests r²SCAN's ε∞ was 7% above measurement in GaAs, but 29% in Cu₂O, whose band edge has d states.", "Born charges in e, as means over directions: W −0.82 (principal values −1.11, −1.11 and −0.22), Se +0.41 (principal values +0.11, +0.56 and +0.56).", "Static permittivity, with the ions free and the cell held: 11.7 in the plane of a and b and 2.76 along c, with a mean of 8.75. Of the 0.10 that the ions add to the mean, 0.10 comes from the vibration at 235 cm⁻¹ (kinetic energy 54% Se and 46% W). No mean frequency of the polar vibrations is given, since the lowest vibration came out imaginary.", "Optical vibrations at Γ, without the longitudinal shift, in cm⁻¹: 0 (×2), 5, 166 (×2), 166 (×2), 235* (×2), 235 (×2), 239, 239, 294*, 294. Those marked * are infrared-active. The lowest one's kinetic energy is 54% W and 46% Se, and the highest one's 54% Se and 46% W. With the field that a long polar wave brings, the highest frequency in any direction is 294 cm⁻¹.", "The lowest frequency is too near zero to tell whether the crystal would distort, since for such a vibration a real one under 20 cm⁻¹ can't be told from an imaginary one."], "on_the_method": {"caveats": ["In RPBE, whose gaps are usually too narrow, the least direct gap is only 1.47 eV, so the index and the figures that follow from it may be too large.", "No mean frequency of the polar vibrations is given, since the lowest vibration came out imaginary.", "The lowest frequency is too near zero to tell whether the crystal would distort, since for such a vibration a real one under 20 cm⁻¹ can't be told from an imaginary one.", "Its layers, chains or molecules are all but unbound in this functional, so its volume probably depends on where the relaxation stopped."]}}, "run_times": {"this_calculation": ["Our DFT code, RPBE DFPT Γ-point phonons, permittivity and Born charges with their ground state (6 atoms, 162 k-points, 162-point k-mesh for the density and further k-points of its own for the field's response): 77 s on 4 vCPUs (Intel Xeon)."]}}